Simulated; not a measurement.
{"formula": "BiCuOSe", "space_group": "P4/nmm", "property": "point defect", "of": {"defect": "Gd on Bi's site"}, "method": {"name": "r²SCAN supercell at one k-point, searched from several starting structures in PBEsol, corrected for its size, and set against HSE06's band edges, with the 4f electrons of Gd held in the core, as many as Gd³⁺ has, but put in the valence for a final correction to the energy", "program": "VASP 6.6.1, with our DFT code for the band edges and the permittivity, and pydefect 0.10.1 for the correction", "known_error": "This sort of defect wasn't checked systematically, but donors' levels deeper than 0.1 eV were 0.4 eV from measured ones on average, and anion vacancies' 0.6 eV; any level at which the 4f shell of Gd gains or loses an electron is missing, and so is any charge that needs one; formation energies were 0.5 eV off for Schottky and Frenkel pairs, nearly all in halides, and a like calculation of neutral oxygen vacancies was 0.8 eV off. The correction for Gd's 4f electrons hasn't been checked against measurement."}, "notes": ["Charges from +2 to −2 were calculated, in a supercell of 64 atoms whose images lie 11.1 Å apart. There, at one mean-value k-point, away from Γ, VASP relaxed 13 defect structures with PBEsol, and then, with r²SCAN, the best at each charge that the defect held. A relaxation stops, often at its first step in the second functional, once it is predicted to gain under 4 meV more in the first or 8 meV in the second, and that gain is counted. One that runs out of steps may have up to 50 meV left. The size correction (after Kumagai and Oba) uses a static permittivity of 40 to 136 by axis.", "O₂ is taken as no richer than at 1000 K and 1 bar, and all else is at 0 K.", "An electron that might trap itself beside it wasn't sought. Only the nearest neighbours are listed, so longer bonds may be left out.", "The remaining notes are on the crystal's structure and ground state.", "The ground state's two gaps alone don't show whether spin–orbit coupling has inverted the bands.", "r²SCAN puts Cu's and Ag's filled d levels too high, so such a compound's gap is typically 0.6 to 1.1 eV too narrow, and can close.", "With spin–orbit coupling a gap in r²SCAN is usually too narrow, unless the bands are inverted, so it needn't be nearer the real one than the gap without."], "structure": {"origin_choice": 2, "cell": {"a": 3.916, "c": 9.035}, "sites": [["Bi", "2c", 0.25, 0.25, 0.3612], ["Cu", "2a", 0.75, 0.25, 0], ["O", "2b", 0.75, 0.25, 0.5], ["Se", "2c", 0.25, 0.25, 0.8276]], "relaxed_in": "r²SCAN", "starting_structure": "a calculated one from the Materials Project"}, "values": {"host_band_gap_eV": 1.13, "stable_charges": [0], "transition_levels": [], "formation_energy_with_fermi_level_at_valence_band_top_eV": {"0": 0.2}, "formation_energy_with_fermi_level_in_mid_gap_eV": 0.2, "growth_for_these_energies": {"favours_the_defect": "most", "chemical_potentials_from_elements_at_0_K_eV": {"Gd": -6.22, "Bi": -0.36}, "in_equilibrium_with": ["elemental Cu", "solid Cu₃Se₂ from the Materials Project", "solid Bi₂Se₃ from the Materials Project", "solid Gd₂O₃ from the Materials Project"]}}, "ground_state": {"method": "r²SCAN", "program": "our DFT code", "energy_above_hull_meV_per_atom": 0, "magnetic_order": "none"}, "notes_on_the_results": {"notes": ["Aligned by the mean electrostatic potential, HSE06's valence-band top lies 0.55 eV below r²SCAN's, and its conduction-band bottom 0.05 eV above r²SCAN's, whose gap is 0.54 eV with the supercell's settings. These values leave out spin–orbit coupling, which narrows the ground state's gap by 0.35 eV. Unless it is said below, a deep level stays put while those edges move, so its depth changes by that edge's shift.", "The defect is neutral at every Fermi level, with no level in the gap.", "At a charge of 0, it has 4 O at 2.32 Å and 4 Se at 3.20 Å, where Bi had 4 O at 2.33 Å and 4 Se at 3.25 Å.", "The 4f electrons of Gd are held in the core, so any band edge, level or trapping that they would bring is left out. But the competing phases have those electrons in the valence. So VASP repeated the finished supercell that way at a charge of 0, with the atoms held and seven more unpaired electrons, and likewise the ferromagnetic metal. That moved the formation energy by +0.24 eV at 0, which the energies here include."]}, "run_times": {"this_property": ["Our DFT code, r²SCAN single point (8 atoms, 64 k-points): 7 s on 4 vCPUs (Intel Xeon).", "Our DFT code, r²SCAN single point (8 atoms, 256 k-points): 6 s on 4 vCPUs (Intel Xeon).", "Our DFT code, HSE06 single point with band energies (8 atoms, 147 k-points, bands at 6 k-points): 1.7 min on 16 vCPUs (Intel Xeon).", "Our DFT code, r²SCAN single point with band energies (8 atoms, 128 k-points, bands at 4 k-points): 8 s on 4 vCPUs (Intel Xeon).", "Our DFT code, r²SCAN DFPT Γ-point phonons, permittivity and Born charges with their ground state (8 atoms, 256 k-points, 1,014-point k-mesh for the density and further k-points of its own for the field's response): 2.1 min on 4 vCPUs (AMD EPYC 9R45).", "Our DFT code, r²SCAN DFPT Γ-point phonons with their ground state (8 atoms, 1,152 k-points): 6 s on one H100 GPU.", "pydefect, finite-size charge corrections, 11 runs: 2 to 3 s each on 4 vCPUs (AMD EPYC), summing to 31 s.", "Its runs, timed or not, include those on the perfect crystal, and any on an element, but not those behind its hull of competing phases."]}}